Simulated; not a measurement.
{"formula": "Li2MnIrO6", "space_group": "C2", "property": "altermagnetism and spin splitting", "method": {"name": "r²SCAN+U (U = 1.7 eV on Mn)", "program": "dft", "known_error": "Its classing of a given order agreed with a second analysis for all 137 antiferromagnets in our tests, so it is as sure as the calculated order and structure."}, "notes": ["The values leave out spin–orbit coupling.", "The remaining notes are on the crystal's structure and ground state.", "The magnetic orders were compared without spin–orbit coupling, which is strong on Ir, and can change which is lowest.", "r²SCAN+U can choose the wrong magnetic order, or give one to a crystal that really has none."], "caution": "The crystal's structure or ground state is in some doubt; see the notes after the results.", "structure": {"cell": {"a": 4.91, "b": 8.896, "c": 4.927, "beta": 105.62}, "sites": [["Li", "2a", 0, 0, 0], ["Li", "2a", 0, 0.2981, 0], ["Mn", "2b", 0, 0.8169, 0.5], ["Ir", "2b", 0, 0.4917, 0.5], ["O", "4c", 0.2036, 0.6551, 0.7198], ["O", "4c", 0.2413, 0.9593, 0.7288], ["O", "4c", 0.2514, 0.8449, 0.2726]], "relaxed_in": "r²SCAN+U (U = 1.7 eV on Mn)", "starting_structure": "a calculated one from the Open Quantum Materials Database"}, "values": {"is_altermagnet": false, "largest_spin_moment_within_a_sphere_μB": 2.59}, "ground_state": {"method": "r²SCAN+U", "program": "dft", "energy_above_hull_meV_per_atom": 75, "magnetic_order": "antiferromagnetic"}, "notes_on_the_results": {"notes": ["In the calculated order, spins are opposed in all of the Ir–Mn pairs at 2.90 Å. The real crystal's pattern can be another.", "It isn't an altermagnet, since a translation takes one spin's atoms to the other's, which makes the two spins' bands the same at every k-point. None of the orders that were searched is one.", "The remaining notes are on the crystal's structure and ground state.", "The crystal has moments on Ir, which has no U, and in our tests on such compounds the gap in r²SCAN+U was typically a third of HSE06's."]}}